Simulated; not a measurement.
{"formula": "Sn3(PO4)F3", "space_group": "R3", "property": "surface energy and band edges", "of": {"face": "(1 0 -1 1)", "terminations": ["half a plane of Sn, with F at 0.56 Å beneath it as cut", "half a plane of Sn, with O at 0.21 Å beneath it as cut"]}, "method": {"name": "r²SCAN on a slab", "program": "dft"}, "notes": ["The cut leaves half of one plane on each side, and a face that ends in a whole plane can have very different values.", "The cut breaks 6.6 Sn–O (2.11 to 2.58 Å) and 2.2 Sn–F (2.25 Å) bonds per nm², for the two new faces together.", "The slab's two sides differ, so its energy and stress are their means, and any pair of numbers is in the order of the terminations.", "The slab is bare and stoichiometric. A learned potential (PET-OMat) chose its cut.", "The values leave out spin–orbit coupling.", "The remaining notes are on the crystal's structure and ground state.", "The gap in r²SCAN is typically 20 to 30% too narrow, by our tests."], "caution": "Some of these results are doubtful; see the notes after them.", "values": {"mean_surface_energy_J_per_m2": null, "ionisation_energy_eV": null, "electron_affinity_eV": null}, "structure": {"cell": {"a": 11.953, "c": 4.64}, "sites": [["Sn", "9b", 0.0962, 0.5488, 0], ["P", "3a", 0, 0, 0.8362], ["O", "3a", 0, 0, 0.5008], ["O", "9b", 0.0853, 0.9447, 0.9357], ["F", "9b", 0.1315, 0.3966, 0.055]], "relaxed_in": "r²SCAN", "starting_structure": "a measured one from the Crystallography Open Database", "slab": {"atoms": 55, "thickness_A": 21.2, "surface_cell": {"a": 7.07, "b": 7.07, "gamma": 115.4}}}, "ground_state": {"method": "r²SCAN", "program": "dft", "energy_above_hull_meV_per_atom": 0, "magnetic_order": "none"}, "notes_on_the_results": {"notes": ["As cut, the slab has an electric field inside, from a polar cut or from charge that passes between its sides, and it wasn't relaxed. Another termination of this face needn't have one. Such a field tilts a slab's levels, and makes its energy depend on its thickness. So its figures are unreliable, and none is given as a value."], "on_the_method": {"known_error": "None applies, since it gives no value."}}, "run_times": {"this_property": ["The learned potential PET-OMat, first guess at the structure, which DFT may not use (11 atoms): 11 s on 4 vCPUs (AMD EPYC).", "The learned potential PET-OMat, screening and relaxations of candidate slabs, 4 runs (at most 128 atoms): from 83 s (1 face) to 7.3 min (13 faces) on 16 vCPUs, summing to 13 min.", "r²SCAN single point, 9 runs: from 22 s (33 atoms, 15 k-points, cell with vacuum) to 3.2 min (55 atoms, 64 k-points, cell with vacuum) on 16 vCPUs (AMD EPYC), summing to 7.7 min.", "r²SCAN single point, 6 runs: from 15 s (11 atoms, 63 k-points) to 37 s (22 atoms, 15 k-points, cell with vacuum) on 4 vCPUs (AMD EPYC), summing to 2.0 min.", "r²SCAN relaxation in a fixed cell, 4 runs (cell with vacuum): from 27 s (22 atoms, 12 k-points, 7 steps) to 1.9 min (55 atoms, 8 k-points, 11 steps) on 16 vCPUs (AMD EPYC), summing to 3.6 min.", "r²SCAN single point with band energies, 2 runs (cell with vacuum): 50 s (33 atoms, 15 k-points, bands at 29 k-points) and 79 s (55 atoms, 10 k-points, bands at 22 k-points) on 16 vCPUs (AMD EPYC).", "r²SCAN single point with band energies, 2 runs (11 atoms, bands at 1 k-point): 8 s (32 k-points) and 13 s (54 k-points) on 4 vCPUs (AMD EPYC).", "HSE06 single point with band energies (11 atoms, 32 k-points, bands at 5 k-points): 20 s on 16 vCPUs (AMD EPYC).", "HSE06 single point (22 atoms, 6 k-points, cell with vacuum): 2.6 min on 16 vCPUs (AMD EPYC).", "Together these used 8.0 vCPU-hours.", "These runs were for 4 cuts of its faces together."]}}